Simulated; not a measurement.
{"formula": "C22H24La2O16", "space_group": "P-1", "property": "electric field gradients and quadrupole couplings", "method": {"name": "r²SCAN+rVV10", "program": "dft", "known_error": "In our tests on 74 crystals, 83 quadrupole couplings of various elements lay typically 10% from the measured ones, and within 25% four times in five, though small ones can be far off."}, "notes": ["The gradients are for atoms at rest. Vzz is the tensor's principal value of largest size. A coupling is the size of eQVzz/h, for the isotope's tabulated quadrupole moment Q (Stone, IAEA, INDC(NDS)-0833, 2021). A site's number counts its element's sites in the structure's order.", "Our tests had no ²H. Where water or a CH₃, NH₃ or NH₄ group turns, a measured coupling is an average, and can be far smaller.", "The remaining notes are on the crystal's structure and ground state.", "The gap in r²SCAN+rVV10 is typically 20 to 30% too narrow, by our tests."], "caution": "Some of these results are doubtful; see the notes after them.", "values": {"sites": {"La": {"Vzz_1e21_V_per_m2": -8.8, "asymmetry": 0.88, "Vzz_axis": "towards a neighbouring O", "isotope": "139La", "quadrupole_coupling_size_MHz": 43.9, "highest_NQR_line_MHz": 8.62}, "H1": {"Vzz_1e21_V_per_m2": 2.75, "asymmetry": 0.03, "isotope": "2H", "quadrupole_coupling_size_MHz": 0.19, "highest_NQR_line_MHz": 0.144}, "H2": {"Vzz_1e21_V_per_m2": 2.85, "asymmetry": 0.05, "isotope": "2H", "quadrupole_coupling_size_MHz": 0.197, "highest_NQR_line_MHz": 0.15}, "H3": {"Vzz_1e21_V_per_m2": 2.69, "asymmetry": 0.04, "isotope": "2H", "quadrupole_coupling_size_MHz": 0.186, "highest_NQR_line_MHz": 0.141}, "H4": {"Vzz_1e21_V_per_m2": 2.67, "asymmetry": 0.03, "isotope": "2H", "quadrupole_coupling_size_MHz": 0.185, "highest_NQR_line_MHz": 0.14}, "H5": {"Vzz_1e21_V_per_m2": 3.11, "asymmetry": 0.13, "isotope": "2H", "quadrupole_coupling_size_MHz": 0.215, "highest_NQR_line_MHz": 0.168}, "H6": {"Vzz_1e21_V_per_m2": 3.06, "asymmetry": 0.13, "isotope": "2H", "quadrupole_coupling_size_MHz": 0.212, "highest_NQR_line_MHz": 0.166}, "H7": {"Vzz_1e21_V_per_m2": 3.49, "asymmetry": 0.11, "isotope": "2H", "quadrupole_coupling_size_MHz": 0.241, "highest_NQR_line_MHz": 0.188}, "H8": {"Vzz_1e21_V_per_m2": 2.92, "asymmetry": 0.07, "isotope": "2H", "quadrupole_coupling_size_MHz": 0.202, "highest_NQR_line_MHz": 0.155}, "H9": {"Vzz_1e21_V_per_m2": 2.69, "asymmetry": 0.04, "isotope": "2H", "quadrupole_coupling_size_MHz": 0.186, "highest_NQR_line_MHz": 0.141}, "H10": {"Vzz_1e21_V_per_m2": 2.79, "asymmetry": 0.03, "isotope": "2H", "quadrupole_coupling_size_MHz": 0.193, "highest_NQR_line_MHz": 0.146}, "H11": {"Vzz_1e21_V_per_m2": 3.42, "asymmetry": 0.12, "isotope": "2H", "quadrupole_coupling_size_MHz": 0.236, "highest_NQR_line_MHz": 0.184}, "H12": {"Vzz_1e21_V_per_m2": 2.87, "asymmetry": 0.05, "isotope": "2H", "quadrupole_coupling_size_MHz": 0.198, "highest_NQR_line_MHz": 0.151}, "C1": {"Vzz_1e21_V_per_m2": 1.09, "asymmetry": 0.83}, "C2": {"Vzz_1e21_V_per_m2": 3.79, "asymmetry": 0.4}, "C3": {"Vzz_1e21_V_per_m2": -0.98, "asymmetry": 0.68}, "C4": {"Vzz_1e21_V_per_m2": 3.55, "asymmetry": 0.06}, "C5": {"Vzz_1e21_V_per_m2": 4.35, "asymmetry": 0.53}, "C6": {"Vzz_1e21_V_per_m2": 2.47, "asymmetry": 0.43}, "C7": {"Vzz_1e21_V_per_m2": 2.87, "asymmetry": 0.08}, "C8": {"Vzz_1e21_V_per_m2": 3.78, "asymmetry": 0.08}, "C9": {"Vzz_1e21_V_per_m2": 3.43, "asymmetry": 0.1}, "C10": {"Vzz_1e21_V_per_m2": 2.26, "asymmetry": 0.57}, "C11": {"Vzz_1e21_V_per_m2": 3.86, "asymmetry": 0.48}, "O1": {"Vzz_1e21_V_per_m2": -12.2, "asymmetry": 0.59, "isotope": "17O", "quadrupole_coupling_size_MHz": 7.53, "highest_NQR_line_MHz": 2.13}, "O2": {"Vzz_1e21_V_per_m2": -11.5, "asymmetry": 0.75, "isotope": "17O", "quadrupole_coupling_size_MHz": 7.13, "highest_NQR_line_MHz": 1.97}, "O3": {"Vzz_1e21_V_per_m2": -12.5, "asymmetry": 0.84, "isotope": "17O", "quadrupole_coupling_size_MHz": 7.76, "highest_NQR_line_MHz": 2.11}, "O4": {"Vzz_1e21_V_per_m2": -12.5, "asymmetry": 0.7, "isotope": "17O", "quadrupole_coupling_size_MHz": 7.76, "highest_NQR_line_MHz": 2.16}, "O5": {"Vzz_1e21_V_per_m2": -12.4, "asymmetry": 0.8, "isotope": "17O", "quadrupole_coupling_size_MHz": 7.67, "highest_NQR_line_MHz": 2.1}, "O6": {"Vzz_1e21_V_per_m2": -11.6, "asymmetry": 0.73, "isotope": "17O", "quadrupole_coupling_size_MHz": 7.17, "highest_NQR_line_MHz": 1.98}, "O7": {"Vzz_1e21_V_per_m2": -10.9, "asymmetry": 0.92, "isotope": "17O", "quadrupole_coupling_size_MHz": 6.72, "highest_NQR_line_MHz": 1.8}, "O8": {"Vzz_1e21_V_per_m2": -12.3, "asymmetry": 0.43, "isotope": "17O", "quadrupole_coupling_size_MHz": 7.59, "highest_NQR_line_MHz": 2.2}}}, "structure": {"cell": {"a": 7.028, "b": 9.909, "c": 10.707, "alpha": 97.8, "beta": 109.84, "gamma": 104.6}, "sites": [["La", "2i", 0.253, 0.4086, 0.0725], ["H", "2i", 0.0454, 0.6688, 0.6978], ["H", "2i", 0.0317, 0.8651, 0.292], ["H", "2i", 0.1045, 0.396, 0.567], ["H", "2i", 0.1402, 0.5835, 0.4352], ["H", "2i", 0.1103, 0.8649, 1.0075], ["H", "2i", 0.2424, 0.1161, 0.9166], ["H", "2i", 0.2215, 0.7738, 0.1053], ["H", "2i", 0.1868, 0.8315, 0.5273], ["H", "2i", 0.2928, 0.655, 0.6958], ["H", "2i", 0.3614, 0.3176, 0.4445], ["H", "2i", 0.4301, 0.2353, 0.9018], ["H", "2i", 0.4166, 0.0411, 0.7209], ["C", "2i", 0.0157, 0.4726, 0.565], ["C", "2i", 0.1025, 0.1237, 0.216], ["C", "2i", 0.1383, 0.5959, 0.6953], ["C", "2i", 0.1354, 0.9564, 0.3774], ["C", "2i", 0.1765, 0.5377, 0.8212], ["C", "2i", 0.1865, 0.0935, 0.3537], ["C", "2i", 0.2224, 0.9381, 0.5091], ["C", "2i", 0.3202, 0.2111, 0.4624], ["C", "2i", 0.3524, 0.056, 0.6182], ["C", "2i", 0.3993, 0.1936, 0.595], ["C", "2i", 0.4706, 0.6756, 0.2927], ["O", "2i", 0.0769, 0.9513, 0.8731], ["O", "2i", 0.0374, 0.5146, 0.8733], ["O", "2i", 0.0899, 0.7969, 0.065], ["O", "2i", 0.2218, 0.2336, 0.1996], ["O", "2i", 0.3452, 0.2144, 0.9571], ["O", "2i", 0.3456, 0.5058, 0.873], ["O", "2i", 0.4013, 0.6876, 0.1682], ["O", "2i", 0.4324, 0.5544, 0.3188]], "relaxed_in": "r²SCAN+rVV10", "starting_structure": "a measured one from the Crystallography Open Database"}, "ground_state": {"method": "r²SCAN+rVV10", "program": "dft", "energy_above_hull_meV_per_atom": 113, "magnetic_order": "none"}, "notes_on_the_results": {"notes": ["Where the asymmetry is near 1, Vzz's sign and axis say little.", "The remaining notes are on the crystal's structure and ground state.", "The crystal's relaxation moved far from the starting structure."]}, "run_times": {"this_property": ["r²SCAN+rVV10 single point with electric field gradients (64 atoms, 72 k-points): 36 s on 16 vCPUs (AMD EPYC)."]}}